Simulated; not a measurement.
{"formula": "LaIrF7", "space_group": "P2_1/c", "property": "band gap", "method": {"name": "HSE06, without phonons or spin–orbit coupling", "program": "The DFT code (and the DFT code for the ground state's spin–orbit coupling)", "known_error": "In our one test on a magnet of a 4d or 5d metal HSE06's gap was about 2 eV wider than the measured one, and in 44 magnetic insulators of 3d metals it missed by 0.7 eV on average."}, "notes": ["Spin–orbit coupling, which is left out, may change this gap.", "An atomic sphere holds only a third to three quarters of a 4d or 5d ion's spin.", "Coordinates of k are in the reciprocal axes of the conventional cell.", "The remaining notes are on the crystal's structure and ground state.", "The magnetic orders were compared without spin–orbit coupling, which is strong on Ir, and can change which is lowest.", "r²SCAN can choose the wrong magnetic order, or give one to a crystal that really has none."], "caution": "The crystal's structure or ground state is in some doubt; see the notes after the results.", "structure": {"cell": {"a": 9.299, "b": 5.6, "c": 12.555, "beta": 118.55}, "sites": [["La", "4e", 0.1906, 0.2463, 0.2663], ["Ir", "4e", 0.2725, 0.7454, 0.0429], ["F", "4e", 0.0379, 0.7424, 0.9513], ["F", "4e", 0.0395, 0.6046, 0.7323], ["F", "4e", 0.2575, 0.5566, 0.1699], ["F", "4e", 0.2683, 0.0301, 0.1267], ["F", "4e", 0.2901, 0.5617, 0.4178], ["F", "4e", 0.2814, 0.0433, 0.4625], ["F", "4e", 0.4927, 0.2342, 0.3639]], "relaxed_in": "r²SCAN", "starting_structure": "a guess, made by putting other elements into another crystal's structure, and relaxing or resizing it with learned potentials"}, "values": {"band_gap_eV": 2.24, "gap_type": "direct", "valence_top_at": "zone-boundary point k = (0.5, 0.5, 0)", "conduction_bottom_at": "zone-boundary point k = (0.5, 0.5, 0)", "least_direct_gap_eV": 2.24, "band_gap_with_spin_orbit_eV": null, "sizes_of_the_largest_moments_within_atomic_spheres_μB": {"Ir": 0.54}}, "ground_state": {"method": "r²SCAN", "program": "The DFT code, and the DFT code for spin–orbit coupling, in r²SCAN's locally collinear form", "energy_above_hull_meV_per_atom": 0, "band_gap_eV": 0.62, "band_gap_with_spin_orbit_eV": 0.75, "magnetic_order": "antiferromagnetic", "kind_of_order_is_decided_in_this_method": false}, "notes_on_the_results": {"notes": ["The conduction bands are as low at the zone-boundary point k = (0, 0, 0.5), to within 0.01 eV.", "HSE06 with spin–orbit coupling isn't set up here for magnets. The change that the coupling makes in r²SCAN would leave a gap of 2.37 eV, but what it does to this partly filled shell there needn't hold in HSE06.", "The remaining notes are on the crystal's structure and ground state.", "The magnetic order is undecided, since the lowest states are too close to rank with confidence.", "The gap depends on the order: in r²SCAN and on the same k-points, another state, with a net moment of 0.5 μB per formula unit, has a gap that is 0.11 eV narrower.", "Spin–orbit coupling takes the ground state's largest spin moment from 0.51 to 0.05 μB.", "The two runs' gaps are 0.78 eV with the coupling and 0.65 eV without it, and the gap that is given adds that change to the ground state's own. With the coupling, single spins ended up to 28° from their starting order and axis, so its changes include that.", "With spin–orbit coupling, Ir's spin density can point many ways within each atom, and r²SCAN has no unique form for that. The run with it takes the locally collinear form, which follows the spin's direction at each point. The gap and Ir's spin can depend strongly on that choice, and on the code. The projected form, which is the DFT code's default and takes only the spin along one axis, tends to give narrower gaps, and the multicollinear form wider ones. None is known to be the most accurate."]}, "run_times": {"this_property": ["HSE06 single point with band energies (36 atoms, 12 k-points, bands at 6 k-points, spin-polarised): 1.9 min on 16 vCPUs (AMD EPYC)."]}}